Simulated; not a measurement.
{"formula": "Ir2MnAl", "space_group": "P4/mmm", "property": "magnetocrystalline anisotropy and orbital moments", "method": {"name": "r²SCAN with spin–orbit coupling, in the projected form, by second variation, summed by tetrahedra", "program": "dft", "known_error": "On 20 ferromagnetic metals in our tests, given their measured structures and orders, it had the measured easy direction for 16 and the anisotropy constant within a factor of two for 10, but another order can reverse its sign. r²SCAN has no unique form for spins that can tilt. On 60 random magnets with small cells, in the DFT code but with smearing, older PAW data and coarser k-meshes, the spin–orbit part in its multicollinear form, which we trust less, differed from the projected form's by a median of 21%, and had the other sign for 6. In the projected form, second variation came within 10% of self-consistent runs for 56 of the 58 of those that had both."}, "notes": ["In the calculated order, spins are opposed in half of the Mn–Mn pairs at 3.00 Å and in half at 4.24 Å. The real crystal's pattern can be another.", "With so heavy an element, second variation can be a third off a self-consistent result.", "The anisotropy is for 0 K, and includes the dipolar energy. We haven't tested the orbital moments against measurements.", "The remaining notes are on the crystal's structure and ground state.", "A non-collinear magnetic order, of which none was calculated, may be lower.", "r²SCAN can give a metal moments that are too large, or that the real one lacks, and can choose the wrong order."], "caution": "The crystal's structure or ground state is in some doubt; see the notes after the results.", "structure": {"cell": {"a": 2.996, "c": 6.12}, "sites": [["Ir", "2g", 0, 0, 0.2591], ["Mn", "1c", 0.5, 0.5, 0], ["Al", "1d", 0.5, 0.5, 0.5]], "relaxed_in": "r²SCAN", "starting_structure": "a calculated one from the Open Quantum Materials Database"}, "values": {"anisotropy_constant_MJ_per_m3": 2.42, "anisotropy_energy_meV_per_magnetic_atom": 0.83, "easy_axis": "[1 −1 0]", "hard_axis": "c", "direction_is_clear_of_the_k_point_error": true, "orbital_moments_μB": {"spins along [1 −1 0]": {"Ir": -0.013, "Mn": 0.055}, "spins along [110]": {"Ir": -0.003, "Mn": 0.055}}}, "ground_state": {"method": "r²SCAN", "program": "dft", "energy_above_hull_meV_per_atom": 26, "magnetic_order": "antiferromagnetic"}, "notes_on_the_results": {"notes": ["Spin–orbit coupling is added to the collinear state by second variation. In r²SCAN the spin moments within atomic spheres are Ir ±0.10, Mn ±3.85 μB.", "The easiest direction is [1 −1 0]. Spins along [110] cost 0.83 meV per magnetic atom more, and along c, the hardest, 2.29. The barrier between the first two is K = 2.42 MJ/m³, to within about 0.26 from the k-points and how they are summed. The order has less symmetry than the crystal, and this is for the domain whose spins are reversed by the shortest step along [1 −1 0] and kept by that along [110].", "In meV per magnetic atom, the energy along [110] less that along [1 −1 0] is made of +0.87 from spin–orbit coupling in second variation with smearing, +0.01 from removing the smearing and −0.06 from the dipolar fields between the atoms (without a sample's shape). Half the change in each element's spin–orbit energy is Ir +0.82, Mn −0.01, Al +0.00. That splits what two elements cause together equally between them, and would add up to the first part if second order were exact.", "Orbital moments are means over a site's atoms, projected on orthogonalised (Löwdin) atomic orbitals, in second variation, and positive where parallel to the atom's spin.", "The dipolar part is summed over the spin density of the run without spin–orbit coupling. It leaves out each atom's field on itself, taking an atom to be all the points that lie nearest to it.", "In its projected form, r²SCAN sees the spin density only along the direction that is being tested, so a tilt of the spins away from that direction has no exchange field.", "The finest k-mesh has 6,075 points. The directions' energies are summed on it by tetrahedra, which have no smearing but converge more slowly with the k-mesh. The density, the spin and orbital moments and the elements' shares have a Gaussian smearing of 0.1 eV. The PAW data and the cutoff, of 627 eV, are the defaults of the DFT code.", "The remaining notes are on the crystal's structure and ground state.", "Another structure of this formula, one from the Materials Project in space group Fm-3m, lies 8 meV per atom below the crystal.", "In its magnetic order, a distortion shifts atoms by up to 0.02 Å, which is averaged out in the structure that is given."]}, "run_times": {"this_property": ["r²SCAN single point (16 atoms, 225 k-points, spin-polarised): 14 s on 8 vCPUs (Intel Xeon).", "NumPy and SciPy, dipolar sum over the spin density: 3 s on 8 vCPUs (Intel Xeon).", "r²SCAN single point with force-theorem magnetic anisotropy, continued from the converged state, 2 runs (16 atoms, 225 k-points, spin-polarised): 3.6 min (1,800-point k-mesh for the non-self-consistent bands) and 9.5 min (6,075-point k-mesh for the non-self-consistent bands) on 8 vCPUs (Intel Xeon).", "Together these used 1.8 vCPU-hours."]}}